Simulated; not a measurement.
{"material": "amorphous Ho₀.₉Ca₀.₁O₁.₄₅ on GaN", "family": "amorphous insulators on GaN and silicon carbide", "design": {"channel": "GaN", "host": "Ho", "guest": "Ca", "share": 0.1, "nitrogen": 0}, "what": "one cell of amorphous Ho₀.₉Ca₀.₁O₁.₄₅", "formula": "Ca4Ho36O58", "method": "Quenched from the melt with the learned potential PET-MAD, which also gave the vibrations, and relaxed with its cell in r²SCAN (our DFT code). The gap with vibrations is from one snapshot, so its difference from the gap at rest is noisy. A gap is at Γ. It passes over one filled level for every 20 anions, and up to as many empty ones that are spread over fewer than ten atoms. The optical permittivity is from r²SCAN in VASP.", "check_against_measurements": {"summary": "Barriers for holes were compared with 18 photoemission values from three groups, mostly of simple oxides on GaN. A change of insulator within one group's values was 0.63 eV off, against 1.03 eV for predicting no change, but among the metal oxides alone it was hardly better than predicting no change. Barriers for electrons failed the same check (1.6 eV off, no better than no change), and oxynitrides, the interface's own dipole and the other properties are unchecked.", "properties": {"barrier for holes": {"bar": "missed, with an error in a change of 0.63 eV, where 0.5 was allowed and predicting no change gives 1.03", "least_change_taken_as_resolved": "0.65 eV"}}, "failed": {"barrier for electrons": "an error in a change of 1.63 eV, against a bar of 0.50 and 1.60 for predicting no change"}}, "known_limit": "Against 12 measured cases on GaN and SiC, ten of this method's conduction edges were within about 0.8 eV, as often high as low. MgO's was about 3 eV too low, and that of an oxide of Al and Ti 1.5 eV too high. So a change in the barrier for electrons between insulators was no better than predicting none. Where our DFT code holds a lanthanide's 4f shell in the core, it uses pslibrary's PAW files with an added f projector. That projector was set by agreement with VASP, so a repeat in VASP isn't wholly independent.", "caveats": ["The learned potential treated Ho as Y. DFT has Ho with its 4f shell in the core, so the edges leave out any 4f levels.", "By our own rule, a cell is partly crystallised if its cations' strongest Bragg peak is over half a perfect crystal's. Glassy ones have 0.15 to 0.4 of it, and some lie between.", "The hybrid's gaps of these glasses can miss those of real films by about 2 eV either way. Silica's is 9.9 eV against a measured 8.9 (Afanas'ev and Stesmans, 2000), and MgO's barriers on GaN are 2.3 eV for holes and 0.1 for electrons, against a measured 1.2 and 2.8 (Supardan and colleagues, 2019)."], "quench_ps": 14.4, "partly_crystallised": false, "density_g_cm3": 7.917, "optical_permittivity_zz": 3.748, "gap_ev": {"r2scan": 3.643, "hse06": 4.627, "dielectric_dependent_pbe0": 5.508, "dielectric_dependent_pbe0_with_vibrations": 5.428}, "cations": {"Ca": {"anions_around": 5.25, "median_bond_angstrom": 2.311}, "Ho": {"anions_around": 6.194, "median_bond_angstrom": 2.264}}, "largest_force_left_ev_angstrom": 0.031, "structure_from_learned_potential": {"lattice_angstrom": [[11.566, 0.0, 0.0], [0.0, 11.566, 0.0], [0.0, 0.0, 11.566]], "sites_fractional": [["Ca", 0.1375, 0.4254, 0.6878], ["Ho", 0.3558, 0.3025, 0.4729], ["Ca", 0.1468, 0.1946, 0.1153], ["Ho", 0.4284, 0.1978, 0.0673], ["Ho", 0.6615, 0.212, 0.3104], ["O", 0.9184, 0.0975, 0.729], ["O", 0.6649, 0.0743, 0.4335], ["Ho", 0.6781, 0.9605, 0.0548], ["O", 0.9301, 0.5769, 0.4314], ["O", 0.475, 0.749, 0.998], ["O", 0.4841, 0.4957, 0.0199], ["O", 0.7167, 0.5246, 0.2122], ["O", 0.9494, 0.4952, 0.7], ["Ho", 0.3363, 0.1679, 0.7386], ["O", 0.4969, 0.612, 0.4965], ["O", 0.4694, 0.6053, 0.2517], ["O", 0.4414, 0.2394, 0.8772], ["O", 0.3704, 0.1095, 0.4398], ["Ho", 0.6641, 0.6954, 0.5445], ["O", 0.238, 0.8374, 0.0128], ["Ho", 0.8075, 0.8881, 0.7436], ["O", 0.2862, 0.3232, 0.0712], ["Ca", 0.6712, 0.415, 0.0553], ["O", 0.699, 0.5084, 0.5239], ["Ho", 0.5172, 0.0312, 0.5438], ["O", 0.0377, 0.3464, 0.1964], ["Ho", 0.2969, 0.6776, 0.9126], ["Ho", 0.5954, 0.5062, 0.3595], ["O", 0.5421, 0.3313, 0.4241], ["O", 0.0132, 0.0768, 0.0122], ["O", 0.7121, 0.8447, 0.909], ["O", 0.6759, 0.702, 0.3526], ["O", 0.4219, 0.9967, 0.7148], ["Ho", 0.0987, 0.9214, 0.9122], ["O", 0.0099, 0.8345, 0.0745], ["Ho", 0.5762, 0.0906, 0.8171], ["Ho", 0.6924, 0.9043, 0.3297], ["Ho", 0.9543, 0.9688, 0.1915], ["O", 0.6131, 0.4714, 0.7926], ["O", 0.3279, 0.7782, 0.5258], ["Ho", 0.8706, 0.4327, 0.5381], ["O", 0.284, 0.4254, 0.3468], ["O", 0.0791, 0.1003, 0.269], ["O", 0.7298, 0.0911, 0.9238], ["Ho", 0.1553, 0.7566, 0.1712], ["Ho", 0.6043, 0.6793, 0.1328], ["Ho", 0.5957, 0.684, 0.8545], ["Ho", 0.3466, 0.6029, 0.6111], ["O", 0.5688, 0.8595, 0.4783], ["O", 0.1848, 0.0444, 0.7735], ["Ho", 0.8527, 0.6589, 0.284], ["O", 0.8699, 0.8542, 0.3369], ["O", 0.1609, 0.9784, 0.5304], ["O", 0.5559, 0.8715, 0.1999], ["O", 0.7689, 0.7925, 0.1393], ["O", 0.4286, 0.6465, 0.7753], ["Ho", 0.8149, 0.4818, 0.8322], ["Ho", 0.0786, 0.1184, 0.6266], ["Ho", 0.888, 0.1717, 0.9023], ["O", 0.5082, 0.0306, 0.9943], ["O", 0.1659, 0.5684, 0.562], ["O", 0.3987, 0.4118, 0.6378], ["O", 0.955, 0.8276, 0.8423], ["O", 0.311, 0.0737, 0.1569], ["Ho", 0.5937, 0.3773, 0.6252], ["Ho", 0.2401, 0.0055, 0.3315], ["Ho", 0.9954, 0.8992, 0.4656], ["Ho", 0.9779, 0.2402, 0.3443], ["O", 0.7207, 0.7148, 0.718], ["O", 0.717, 0.6023, 0.9742], ["O", 0.7674, 0.0518, 0.2053], ["O", 0.3161, 0.84, 0.2571], ["O", 0.5678, 0.2792, 0.1607], ["O", 0.7723, 0.31, 0.663], ["O", 0.0345, 0.6079, 0.2173], ["O", 0.2273, 0.5909, 0.0826], ["O", 0.9466, 0.0885, 0.4852], ["Ho", 0.8659, 0.7358, 0.9842], ["Ho", 0.2711, 0.8919, 0.6607], ["Ca", 0.0236, 0.684, 0.7061], ["Ho", 0.4262, 0.4363, 0.8503], ["O", 0.6797, 0.0157, 0.6733], ["O", 0.9588, 0.5756, 0.9408], ["O", 0.8044, 0.284, 0.4057], ["O", 0.2147, 0.25, 0.6257], ["O", 0.8383, 0.3448, 0.9509], ["O", 0.2479, 0.5029, 0.8312], ["Ho", 0.442, 0.7571, 0.3757], ["Ho", 0.3539, 0.4754, 0.1613], ["O", 0.0411, 0.3515, 0.479], ["Ho", 0.7884, 0.1429, 0.5771], ["Ho", 0.1078, 0.5083, 0.3928], ["Ho", 0.3976, 0.9043, 0.0923], ["Ho", 0.0604, 0.4889, 0.0721], ["O", 0.914, 0.814, 0.6037], ["O", 0.1912, 0.7751, 0.7812], ["O", 0.5186, 0.197, 0.6518], ["O", 0.0934, 0.876, 0.3027]]}, "structure_after_r2scan": {"lattice_angstrom": [[11.474, -0.098, -0.339], [-0.098, 11.275, 0.078], [-0.339, 0.078, 11.403]], "sites_fractional": [["Ca", 0.1445, 0.4296, 0.6675], ["Ho", 0.3495, 0.3019, 0.4717], ["Ca", 0.1418, 0.1984, 0.1324], ["Ho", 0.412, 0.2008, 0.0624], ["Ho", 0.6298, 0.2208, 0.3197], ["O", 0.9204, 0.0945, 0.7225], ["O", 0.647, 0.0772, 0.4376], ["Ho", 0.6832, 0.9755, 0.0618], ["O", 0.9351, 0.5591, 0.4184], ["O", 0.4836, 0.7652, 1.0], ["O", 0.4715, 0.5182, 0.0099], ["O", 0.7109, 0.5206, 0.2131], ["O", 0.9579, 0.4949, 0.6918], ["Ho", 0.3395, 0.1695, 0.732], ["O", 0.5082, 0.613, 0.4985], ["O", 0.4682, 0.6078, 0.2519], ["O", 0.4414, 0.2449, 0.8771], ["O", 0.3675, 0.1057, 0.4505], ["Ho", 0.7051, 0.6952, 0.5521], ["O", 0.242, 0.8345, 0.0157], ["Ho", 0.8044, 0.8947, 0.7369], ["O", 0.269, 0.3235, 0.053], ["Ca", 0.6498, 0.4266, 0.0438], ["O", 0.7068, 0.5055, 0.5324], ["Ho", 0.5133, 0.0151, 0.5552], ["O", 0.0238, 0.3422, 0.2087], ["Ho", 0.3022, 0.6756, 0.9176], ["Ho", 0.5982, 0.5093, 0.3629], ["O", 0.5342, 0.3361, 0.432], ["O", 0.0178, 0.0797, 0.0098], ["O", 0.7057, 0.8692, 0.8983], ["O", 0.6815, 0.7016, 0.351], ["O", 0.4253, 0.9946, 0.7288], ["Ho", 0.1047, 0.9324, 0.9159], ["O", 0.0163, 0.8315, 0.0704], ["Ho", 0.5785, 0.0977, 0.826], ["Ho", 0.7067, 0.9138, 0.3442], ["Ho", 0.9572, 0.9518, 0.1945], ["O", 0.6177, 0.4595, 0.8111], ["O", 0.3557, 0.8067, 0.5294], ["Ho", 0.8747, 0.423, 0.533], ["O", 0.2742, 0.395, 0.32], ["O", 0.0746, 0.0893, 0.2805], ["O", 0.7328, 0.123, 0.9424], ["Ho", 0.1589, 0.7449, 0.1701], ["Ho", 0.6049, 0.6876, 0.1392], ["Ho", 0.5955, 0.691, 0.8589], ["Ho", 0.357, 0.611, 0.5975], ["O", 0.602, 0.8542, 0.4974], ["O", 0.1862, 0.0498, 0.7687], ["Ho", 0.8555, 0.6497, 0.2745], ["O", 0.8759, 0.8419, 0.3326], ["O", 0.155, 0.9759, 0.5327], ["O", 0.5624, 0.8791, 0.2169], ["O", 0.7741, 0.8114, 0.1323], ["O", 0.4275, 0.6473, 0.7748], ["Ho", 0.822, 0.4832, 0.8186], ["Ho", 0.073, 0.1245, 0.61], ["Ho", 0.8977, 0.1787, 0.8942], ["O", 0.5103, 0.0411, 0.0076], ["O", 0.1948, 0.5404, 0.5172], ["O", 0.4026, 0.4165, 0.6412], ["O", 0.9544, 0.8461, 0.8392], ["O", 0.3067, 0.0735, 0.1623], ["Ho", 0.5938, 0.3789, 0.633], ["Ho", 0.2391, 0.9931, 0.3414], ["Ho", 0.9955, 0.8798, 0.4714], ["Ho", 0.9403, 0.2118, 0.3293], ["O", 0.7443, 0.6918, 0.7452], ["O", 0.7139, 0.6132, 0.9904], ["O", 0.7831, 0.0661, 0.221], ["O", 0.3211, 0.836, 0.2621], ["O", 0.5326, 0.307, 0.1667], ["O", 0.7775, 0.312, 0.6794], ["O", 0.0248, 0.5954, 0.199], ["O", 0.2221, 0.5837, 0.0773], ["O", 0.9241, 0.0636, 0.4805], ["Ho", 0.86, 0.7478, 0.9765], ["Ho", 0.2708, 0.8948, 0.669], ["Ca", 0.0132, 0.6822, 0.7428], ["Ho", 0.418, 0.4418, 0.841], ["O", 0.6763, 0.0271, 0.6816], ["O", 0.9582, 0.5969, 0.9211], ["O", 0.7836, 0.2819, 0.4119], ["O", 0.2182, 0.2518, 0.6127], ["O", 0.9058, 0.3612, 0.9454], ["O", 0.24, 0.5081, 0.8233], ["Ho", 0.4645, 0.7624, 0.3778], ["Ho", 0.3548, 0.4682, 0.1559], ["O", 0.0238, 0.3145, 0.4744], ["Ho", 0.7819, 0.1461, 0.5784], ["Ho", 0.0966, 0.4688, 0.3586], ["Ho", 0.3998, 0.9087, 0.1024], ["Ho", 0.0472, 0.4769, 0.0499], ["O", 0.8776, 0.7988, 0.5894], ["O", 0.1875, 0.7755, 0.7826], ["O", 0.518, 0.1969, 0.6537], ["O", 0.0954, 0.8563, 0.3094]]}, "run_times": ["r²SCAN and HSE06 on the channel's crystal in our DFT code (4 atoms): 11 s on 16 vCPUs (Intel Xeon).", "melt, quench and vibrations of the glass with PET-MAD, 6 runs (98 atoms): 780 to 1,859 s each on 4 vCPUs (AMD EPYC, Intel Xeon).", "r²SCAN relaxation of the glass in our DFT code, 6 runs (98 atoms): 123 to 684 s each on 16 vCPUs (AMD EPYC).", "levels of the glass in our DFT code, once with HSE06 and twice with dielectric-dependent PBE0, 6 runs (98 atoms): 219 to 588 s each on 16 vCPUs (AMD EPYC, Intel Xeon).", "melt and quench of the insulator on the channel with PET-MAD, 10 runs (280 atoms): 613 to 1,698 s each on 16 vCPUs (AMD EPYC, Intel Xeon).", "r²SCAN relaxation of the stack in our DFT code, 10 runs (370 atoms): 505 to 1,003 s each on 16 vCPUs (AMD EPYC, Intel Xeon)."]}